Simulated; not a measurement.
{"formula": "BaZrGeO5", "space_group": "C2/c", "property": "surface energy and band edges", "of": {"face": "(1 1 0)", "termination": "O, with Ba at 1.53 Å beneath it as cut"}, "method": {"name": "r²SCAN on a slab, with HSE06 for the band edges that are marked so", "program": "dft", "known_error": "In our tests on ten faces, ionisation energies were on average 0.4 eV off in HSE06 and 0.8 in r²SCAN, and up to 1.1 and 1.7 too low (MgO), and seven faces' affinities 0.3 and 0.4 eV off on average, and up to 0.9 and 1.2; the surface energy is untested."}, "notes": ["The band edges are the crystal's own, and leave out the face's states in the gap.", "The cut isn't flat, but goes round some atoms.", "The cut breaks 13.5 Ba–O (2.71 to 2.72 Å) and 4.5 Zr–O (2.16 Å) bonds per nm², for the two new faces together.", "The slab is bare and stoichiometric. A learned potential (PET-OMat) chose its cut and starting positions, from which r²SCAN relaxed it, with its middle held. A reconstruction may have been missed.", "The remaining notes are on the crystal's structure and ground state.", "The gap in r²SCAN is typically 20 to 30% too narrow, by our tests."], "caution": "Some of these results are doubtful; see the notes after them.", "structure": {"cell": {"a": 7.156, "b": 9.597, "c": 7.636, "beta": 113.46}, "sites": [["Ba", "4e", 0, 0.332, 0.25], ["Zr", "4a", 0, 0, 0], ["Ge", "4e", 0, 0.687, 0.25], ["O", "4e", 0, 0.0661, 0.25], ["O", "8f", 0.0914, 0.207, 0.6117], ["O", "8f", 0.1903, 0.425, 0.9054]], "relaxed_in": "r²SCAN", "starting_structure": "a calculated one from the Alexandria database", "slab": {"atoms": 48, "thickness_A": 16.3, "surface_cell": {"a": 5.99, "b": 7.64, "gamma": 103.8}}}, "values": {"surface_energy_J_per_m2": 0.97, "ionisation_energy_eV": 7.32, "electron_affinity_eV": 3.1, "ionisation_energy_hse06_eV": 8.16, "electron_affinity_hse06_eV": 2.81, "gap_at_face_eV": 3.07, "filled_surface_states_above_valence_top_eV": 1.15, "tensile_surface_stress_averaged_over_directions_N_per_m": 2.6, "outer_atoms_move_out_from_slab_middle_A": {"O": -0.36}}, "ground_state": {"method": "r²SCAN", "program": "dft", "energy_above_hull_meV_per_atom": 13, "magnetic_order": "none"}, "notes_on_the_results": {"notes": ["The surface energy isn't converged with thickness: a thinner slab gives 0.84 J/m²."]}, "run_times": {"this_property": ["The learned potential PET-OMat, first guess at the structure, which DFT may not use (16 atoms): 11 s on 4 vCPUs (AMD EPYC).", "The learned potential PET-OMat, screening and relaxations of candidate slabs, 3 runs (at most 128 atoms): from 2.2 min (1 face) to 10 min (15 faces) on 16 vCPUs (Intel Xeon), summing to 15 min.", "r²SCAN relaxation in a fixed cell, 6 runs (cell with vacuum): from 21 s (32 atoms, 9 k-points, 7 steps) to 90 s (96 atoms, 6 k-points, 10 steps) on 16 vCPUs, summing to 5.3 min.", "r²SCAN single point, 8 runs (cell with vacuum): from 14 s (64 atoms, 4 k-points) to 38 s (96 atoms, 6 k-points) on 16 vCPUs, summing to 3.2 min.", "r²SCAN single point, 4 runs: from 13 s (16 atoms, 72 k-points) to 32 s (32 atoms, 6 k-points, cell with vacuum) on 4 vCPUs, summing to 75 s.", "r²SCAN single point with band energies, 3 runs (cell with vacuum): from 35 s (48 atoms, 12 k-points, bands at 29 k-points) to 83 s (96 atoms, 6 k-points, bands at 17 k-points) on 16 vCPUs (AMD EPYC), summing to 3.2 min.", "r²SCAN single point with band energies, 2 runs (16 atoms, bands at 1 k-point): 8 s (24 k-points) and 11 s (30 k-points) on 4 vCPUs.", "HSE06 single point with band energies (16 atoms, 24 k-points, bands at 2 k-points): 12 s on 16 vCPUs (AMD EPYC).", "HSE06 single point, 3 runs (cell with vacuum): from 46 s (32 atoms, 6 k-points) to 97 s (64 atoms, 4 k-points) on 16 vCPUs (AMD EPYC), summing to 3.3 min.", "Together these used 8.2 vCPU-hours.", "These runs were for 3 cuts of its faces together."]}}